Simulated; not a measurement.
{"formula": "BiCd2SbO6", "space_group": "R3", "property": "lattice thermal conductivity", "of": {"temperature_K": 300}, "method": {"name": "the phonons' Boltzmann equation with three-phonon, four-phonon and isotope scattering, and wave-like tunnelling between branches, on forces from r²SCAN", "program": "The DFT code, phono3py 4.13 and FourPhonon 1.3, with our own scripts for the force constants", "known_error": "In our test of r²SCAN near 300 K on 7 crystals with such strongly damped phonons, it was typically a factor of 1.4 from the measured value, and mostly too low."}, "notes": ["The crystal is taken as perfectly ordered, and any mixing of its elements on one kind of site, as in a solid solution, would usually lower the conductivity, and greatly if their masses differ widely.", "The conductivity is a mean over directions, for the perfect lattice as it is at 0 K, whether or not that survives to this temperature.", "The force constants were fitted to the forces in 142 randomly displaced supercells, with Born charges found by perturbation theory with r²SCAN.", "The strongest bonds set the cubic forces' share, which says little of a loosely held atom.", "The carriers' medians are weighted by the heat that each mode carries, and that of the free path needn't be the product of the other two. These medians follow whichever modes still carry the heat, so more scattering can raise them.", "Branches are counted from the lowest at each wavevector.", "The phonons' mesh has 1,089 wavevectors, and a listed mode's share of the heat is that of all its equivalent wavevectors together. The modes nearest Γ also stand for the longer waves that the mesh misses, so their shares, and those of the lowest frequencies, depend on the mesh.", "Tunnelling between branches is in the conductivity, and is left out of the shares of the heat and of the medians.", "An element's sites are numbered in the order in which the structure lists them.", "Wavevectors q are in the reciprocal axes of the conventional cell.", "The vibrations are calculated without spin–orbit coupling, which can shift them with such heavy atoms.", "The remaining notes are on the crystal's structure and ground state.", "With spin–orbit coupling a gap in r²SCAN is usually too narrow, so it needn't be nearer the real one than the gap without."], "caution": "Some of these results are doubtful; see the notes after them.", "structure": {"cell": {"a": 5.663, "c": 14.912}, "sites": [["Bi", "3a", 0, 0, 0], ["Cd", "3a", 0, 0, 0.2191], ["Cd", "3a", 0, 0, 0.7314], ["Sb", "3a", 0, 0, 0.5125], ["O", "9b", 0.0121, 0.7299, 0.5994], ["O", "9b", 0.0492, 0.3489, 0.1119]], "relaxed_in": "r²SCAN", "starting_structure": "a calculated one from the Alexandria database"}, "values": {"conductivity_W_per_m_K": 2.7, "conductivity_by_axis_W_per_m_K": {"a": 2.9, "b": 2.9, "c": 2.2}, "isotopically_pure_conductivity_W_per_m_K": 2.7, "conductivity_in_100_nm_grains_W_per_m_K": 1.9, "conductivity_by_axis_within_one_100_nm_grain_W_per_m_K": {"a": 2.1, "b": 2.1, "c": 1.7}, "frequency_below_which_heat_is_carried_in_100_nm_grains_cm-1": {"50%": 52, "90%": 272}, "percent_of_heat_by_the_lowest_three_branches_in_100_nm_grains": 69, "lattice_thermal_diffusivity_mm2_per_s": 1.1, "isochoric_heat_capacity_MJ_per_m3_K": 2.47, "heat_carriers": {"median_free_path_nm": 37, "median_speed_km_per_s": 2.3, "median_lifetime_ps": 11, "percent_of_heat_capacity_that_carries_half_the_heat": 0.38}, "frequency_below_which_heat_is_carried_cm-1": {"50%": 43, "90%": 132}, "percent_of_heat_by_frequency_cm-1": {"0 to 50": 61, "50 to 100": 23, "100 to 150": 7, "150 to 200": 1, "200 to 250": 0, "250 to 300": 1, "300 to 350": 1, "over 350": 5}, "percent_of_heat_by_branch": {"1": 20, "2": 29, "3": 29, "4": 3, "5": 3, "6": 2, "7 to 30": 14}, "modes_that_carry_the_most_heat": [{"branch": 3, "at": "q = (1/11, 0, 0)", "equivalent_wavevectors": 6, "frequency_cm-1": 35, "speed_km_per_s": 5.5, "lifetime_ps": 32, "percent_of_heat": 11.4}, {"branch": 2, "at": "q = (1/11, 0, 0)", "equivalent_wavevectors": 6, "frequency_cm-1": 18, "speed_km_per_s": 2.8, "lifetime_ps": 49, "percent_of_heat": 4.6}, {"branch": 1, "at": "q = (1/11, 0, 0)", "equivalent_wavevectors": 6, "frequency_cm-1": 14, "speed_km_per_s": 2.2, "lifetime_ps": 67, "percent_of_heat": 3.9}, {"branch": 3, "at": "q = (1/11, 1/11, 0)", "equivalent_wavevectors": 6, "frequency_cm-1": 59, "speed_km_per_s": 5.2, "lifetime_ps": 13, "percent_of_heat": 3.3}, {"branch": 3, "at": "q = (1/11, 0, 1/3)", "equivalent_wavevectors": 6, "frequency_cm-1": 49, "speed_km_per_s": 4.9, "lifetime_ps": 11, "percent_of_heat": 3.1}, {"branch": 2, "at": "q = (0, 1/11, 1/3)", "equivalent_wavevectors": 6, "frequency_cm-1": 25, "speed_km_per_s": 2.8, "lifetime_ps": 31, "percent_of_heat": 2.9}, {"branch": 1, "at": "q = (0, 1/11, 1/3)", "equivalent_wavevectors": 6, "frequency_cm-1": 23, "speed_km_per_s": 2.3, "lifetime_ps": 42, "percent_of_heat": 2.6}, {"branch": 3, "at": "q = (0, 1/11, 1/3)", "equivalent_wavevectors": 6, "frequency_cm-1": 48, "speed_km_per_s": 4.6, "lifetime_ps": 9.8, "percent_of_heat": 2.6}], "heat_capacity_weighted_anharmonic_linewidth_percent_of_frequency": 4.3, "cubic_forces_at_classical_thermal_displacements_percent_of_harmonic": 16, "four_phonon_percent_of_heat_carrying_phonons_scattering": 9, "tunnelling_percent_of_conductivity": 15}, "ground_state": {"method": "r²SCAN", "program": "dft", "energy_above_hull_meV_per_atom": 25, "magnetic_order": "none"}, "notes_on_the_results": {"notes": ["The conductivity would be 9% higher without four-phonon scattering, and unchanged in the relaxation-time approximation.", "Our own correction for the longest sound waves, which phono3py's mesh samples poorly, gives 14% of the conductivity.", "The grains' walls are taken to scatter every phonon. The conductivity in grains includes 0.41 W/(m K) of tunnelling, which was calculated again with the walls' scattering added to the modes' widths. The values by axis within one grain include tunnelling.", "Tunnelling isn't calculated again for the mean values without four-phonon scattering and with one isotope of each element, but is held at 0.40 W/(m K).", "By the fitted force constants, the lowest optical mode at Γ is 86 cm⁻¹, moving the atoms mostly along c, with 71% of its kinetic energy on Cd (45% on Cd2 and 26% on Cd1) and 19% on Bi; and the lowest mode of the waves that double the cell, at q = (0, 1/2, 1), is 55 cm⁻¹, with 45% of its kinetic energy on Cd (33% on Cd1 and 12% on Cd2), 30% on Bi, 14% on O and 11% on Sb. A mode can be low because its atoms are heavy, so these shares needn't show which atom is held most loosely.", "At 300 K its phonons are strongly damped. Heat then also shifts their frequencies, which is left out, and can change the value by a third or more.", "A separate calculation of its harmonic spectrum, by frozen waves, found no imaginary mode at its own wavevectors.", "The remaining notes are on the crystal's structure and ground state.", "Without spin–orbit coupling, a wide gap in r²SCAN of an oxide of Bi is typically within about 10% of the measured edge of absorption."]}, "run_times": {"this_property": ["Drawing of randomly displaced supercells: 2 s on 4 vCPUs (Intel Xeon).", "r²SCAN single point, 132 runs: from 10 s (30 atoms, 6 k-points) to 54 s (40 atoms, 12 k-points) on 4 vCPUs (Intel Xeon), summing to 57 min.", "r²SCAN single point, 14 runs (50 atoms): from 6 s (9 k-points) to 10 s (2×2×2 k-mesh) on 16 vCPUs (AMD EPYC), summing to 1.7 min.", "r²SCAN DFPT permittivity and Born charges with their ground state (10 atoms, 5×5×5 k-mesh, further k-points of its own for the field's response): 24 s on 4 vCPUs (AMD EPYC).", "phono3py and FourPhonon, phonon Boltzmann transport with three-phonon scattering and randomly sampled four-phonon processes, after a fit of force constants to given forces (10 atoms, 1,089 three-phonon q-points): 4.9 min on 16 vCPUs (AMD EPYC).", "Together these used 5.6 vCPU-hours."]}}